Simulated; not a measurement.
{"formula": "LaRuZnGa2", "space_group": "P4/mmm", "property": "orbital make-up of the electronic states", "method": {"name": "r²SCAN, with Löwdin's projections of the states", "program": "our DFT code", "known_error": "In our tests on 61 crystals, our DFT code and VASP agreed within 0.05 eV on a centre and 1 point on a share nine times in ten, but another choice of orbitals often changes a share by 10 to 60% of itself, and typically moves a centre by 0.1 eV, or by 0.3 for an early metal's d and 0.7 for a metal's p."}, "notes": ["Our DFT code projects the states on free atoms' orbitals, made orthogonal by Löwdin's method, and our own script averages over energy, so counts and shares are approximate.", "A shell's centre is the mean energy of the middle 80% of its filled states, over all its element's atoms, and its marks are the means around their 10% and 90% points. Its count includes its share of the bonds, so a formally empty shell has one too.", "In our tests against measurement (in arXiv:1505.05245 and arXiv:2007.11150), r²SCAN put the d states of Zn and Cd 1.6 to 3.2 eV too high.", "Energies are from the Fermi level, and states are counted down to −12 eV, or −17 for La 5d, Zn 3d, Ga 4s and Ga 4p. A shell may have gaps between its marks, so its centre is a mean and needn't be a level. Weight in a distant band can pull a mark far out, and the centre too.", "Densities of states are of both spins, and are converged to about 5%, except beside narrow peaks and in dips. Those at the Fermi level are averaged over about 0.1 eV, so beside a steep edge they take in its tail.", "The rest of the states lies in shells that aren't named, such as most elements' outer s, or in no orbital, as between the atoms. Most metals' empty p shells aren't projected on, so their neighbours' counts and shares take in part of that weight.", "The d shell of La is wide enough to take in part of the neighbours' states, so its weight in the filled states and at the Fermi level can be too high.", "The f shell of La is empty in the free atom, so its count is mixed in from other states, and its weight in the filled states and at the Fermi level depends much on the projection."], "structure": {"cell": {"a": 4.708, "c": 4.784}, "sites": [["La", "1a", 0, 0, 0], ["Ru", "1d", 0.5, 0.5, 0.5], ["Zn", "1c", 0.5, 0.5, 0], ["Ga", "2e", 0, 0.5, 0.5]], "relaxed_in": "r²SCAN", "starting_structure": "a calculated one from the Alexandria database"}, "values": {"filled_shells": {"La 5d": {"electrons_per_atom": 2.3, "centre_eV": -2.24, "lower_mark_eV": -6.2, "upper_mark_eV": -0.2}, "La 4f": {"electrons_per_atom": 0.2, "centre_eV": -1.59, "lower_mark_eV": -4.8, "upper_mark_eV": -0.2}, "Ru 4d": {"electrons_per_atom": 7.7, "centre_eV": -2.72, "lower_mark_eV": -4.9, "upper_mark_eV": -1.3}, "Zn 3d": {"electrons_per_atom": 10.0, "centre_eV": -7.16, "lower_mark_eV": -7.4, "upper_mark_eV": -6.9}, "Ga 4s": {"electrons_per_atom": 1.2, "centre_eV": -6.44, "lower_mark_eV": -8.1, "upper_mark_eV": -4.2}, "Ga 4p": {"electrons_per_atom": 2.0, "centre_eV": -2.75, "lower_mark_eV": -5.9, "upper_mark_eV": -0.8}}, "states_at_the_fermi_level_per_eV_per_atom": 0.53, "mean_states_per_eV_per_atom_in_ranges_from_the_fermi_level": {"−1.5 to 0 eV": 0.41, "−0.3 to 0 eV": 0.52, "0 to 0.3 eV": 0.41, "0 to 1.5 eV": 0.95}, "shares_at_the_fermi_level_percent": {"La 5d": 45, "Ru 4d": 29, "Ga 4p": 16, "La 4f": 3, "Ga 4s": 1, "Zn 3d": 1, "the rest": 5}, "states_at_the_fermi_level_per_eV_per_atom_of_its_element": {"La 5d": 1.2, "La 4f": 0.089, "Ru 4d": 0.76, "Zn 3d": 0.013, "Ga 4s": 0.008, "Ga 4p": 0.22}}, "ground_state": {"method": "r²SCAN", "program": "our DFT code", "energy_above_hull_meV_per_atom": 86, "magnetic_order": "none"}, "notes_on_the_results": {"notes": ["Within 1.5 eV of the Fermi level the density of states, per eV and atom and averaged over about 0.1 eV, is highest (3.31) at the upper end of that range. Within 1.5 eV of the Fermi level it is lowest (0.24) at +0.40 eV."]}, "run_times": {"this_property": ["Our DFT code, r²SCAN single point with density of states (5 atoms, 8×8×8 k-mesh, 14×14×14 k-mesh for the density of states): 24 s on 4 vCPUs (AMD EPYC)."]}}